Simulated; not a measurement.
{"formula": "Ni2ZrSn", "space_group": "Fm-3m", "property": "sound speeds, the Debye temperature, and rough estimates of the thermal conductivity", "method": {"name": "Christoffel's equation for sound, starting from the crystal as relaxed in MS2", "program": "VASP 6.6.1", "in_general": "The elastic constants, from strained cells in the ground state's own method, give the speeds and the Debye temperature. Cahill's model gives the conductivity of a glass, and Slack's formula a rough one for the crystal, with no scattering calculated and the anharmonicity guessed from Poisson's ratio. In our test on 51 measured crystals, with r²SCAN's elastic constants, Slack's was typically off by a factor of 2.6, either way. The ground state's own program gives the stresses. Our own scripts fit the elastic constants to them, and apply the published formulas."}, "structure": {"cell": {"a": 6.266}, "sites": [["Ni", "8c", 0.25, 0.25, 0.25], ["Zr", "4a", 0, 0, 0], ["Sn", "4b", 0.5, 0.5, 0.5]], "relaxed_in": "MS2", "starting_structure": "a measured one from the Crystallography Open Database"}, "values": {"longitudinal_sound_speed_of_a_polycrystal_in_km/s": null, "shear_sound_speed_of_a_polycrystal_in_km/s": null, "Debye_mean_of_the_sound_speeds_in_km/s": null, "highest_sound_speed_in_any_direction_in_km/s": null, "lowest_sound_speed_in_any_direction_in_km/s": null, "acoustic_impedance_of_a_polycrystal_in_MRayl": null, "Debye_temperature_from_the_elastic_constants_in_K": null, "least_lattice_thermal_conductivity_at_300_K_by_Cahill's_model_in_W/(m_K)": null, "lattice_thermal_conductivity_at_300_K_by_Slack's_formula_in_W/(m_K)": null}, "notes_on_the_results": {"notes": ["Sound, from the elastic constants by VASP's MS2: not settled, since a strained cell's calculation failed."]}, "run_times": {"this_calculation": ["The learned potential PET-OMat, finite-difference Hessian to precondition DFT's relaxation, 2 runs (4 atoms): 16 to 17 s each on 4 vCPUs (AMD EPYC).", "VASP, MS2 relaxation in a fixed cell for the elastic constants (4 atoms, 17×17×17 k-mesh, 4 steps): 41 min on 32 vCPUs (Intel Xeon).", "VASP, MS2 relaxation in a fixed cell for the elastic constants, unfinished (4 atoms, 17×17×17 k-mesh): 6.0 h on 16 vCPUs (AMD EPYC).", "Together these used 118 vCPU-hours."]}}